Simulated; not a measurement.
{"formula": "Ti4Pd3Zn2", "space_group": "P-3m1", "property": "Bader charges", "method": {"name": "r²SCAN, with Bader's analysis of the density", "program": "our DFT code", "known_error": "In our tests on over 100 crystals, our DFT code's and VASP's mean charges of an element differed by 0.01 e in the median, and by about 0.3 e at most, in perchlorates, where our DFT code's match a calculation with all the electrons."}, "notes": ["Sites are numbered by element in the order of the structure's list, and are given only where an element's atoms differ by 0.05 e or more.", "A Bader charge is not an oxidation state: in a salt it's usually smaller, and in an alloy it also counts how the atoms share the space.", "Our own script averages the atoms' charges, and gives any maximum of the density on a bond between two like atoms of a non-metal or metalloid to those atoms.", "Electrons between the atoms, as in an electride, count as an atom's unless the density has a maximum there.", "The remaining notes are on the crystal's structure and ground state.", "r²SCAN can give a metal moments that are too large, or that the real one lacks, and can choose the wrong order."], "values": {"mean_charges_e": {"Ti": 1.29, "Pd": -1.41, "Zn": -0.47}, "charges_of_unlike_sites_e": {"Pd1": -1.82, "Pd2": -1.2}, "mean_basin_volumes_Å3": {"Ti": 11.0, "Pd": 21.1, "Zn": 15.9}}, "structure": {"cell": {"a": 4.483, "c": 7.994}, "sites": [["Ti", "2c", 0, 0, 0.3332], ["Ti", "2d", "1/3", "2/3", 0.0964], ["Pd", "1a", 0, 0, 0], ["Pd", "2d", "1/3", "2/3", 0.4179], ["Zn", "2d", "1/3", "2/3", 0.7493]], "relaxed_in": "r²SCAN", "starting_structure": "a calculated one from the Alexandria database"}, "ground_state": {"method": "r²SCAN", "program": "our DFT code", "energy_above_hull_meV_per_atom": 89, "magnetic_order": "ferromagnetic"}, "run_times": {"this_property": ["Our DFT code, r²SCAN single point with Bader charges (9 atoms, 1,152 k-points, spin-polarised): 55 s on 16 vCPUs (Intel Xeon)."]}}